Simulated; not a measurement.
{"material": "amorphous Hf₃₅Ta₂₄Si₂₂La₁₉ oxide", "family": "amorphous high-κ oxides", "design": {"base": "Hf", "second": "Si", "second_percent": 22, "third": "La", "third_percent": 19, "fourth": "Ta", "fourth_percent": 24, "nitrogen": 0}, "nominal_atomic_percent": {"Hf": 11.57, "La": 6.28, "O": 66.94, "Si": 7.27, "Ta": 7.93}, "method": "One cell of this glass, which learned potentials quenched from the melt and DFT then relaxed. One cell's values scatter about the glass's. Springs kept the hot anions from pairing. So fast a quench leaves more disorder than a real glass has, and the composition may really crystallise or unmix. VASP then calculated the cells in r²SCAN+rVV10 at one k-point, without spin. A cell counts as relaxed if no force is over 0.15 eV/Å. A learned potential proposes how the ions follow a strain or a field, and directions in which it slides are pinned. That can leave one cell's modulus a fifth too high. The moduli are Voigt's averages, an upper bound. Neighbours are counted within 1.32 times the cation's usual distance to its three nearest anions, and their means are over the cations. The mean bond length averages each kind of bond's median. The formation energy is from the elements' crystals and molecules, whose runs had their own cutoff and k-meshes, with no correction. The electrons' responses are plain r²SCAN's. The spectrum is of independent electrons on a finer mesh, with the empty bands raised by HSE06's shift. Tauc's line is fitted where α is 30,000 to 200,000 per cm, and no gap is given where it ends well below the cells' lowest transitions. The index is at 633 nm, from ε∞ in a finite field, with that spectrum's dispersion.", "check_against_measurements": {"summary": "Against measurements on dense films and bulk glasses of oxides and oxynitrides, this method's mean error, and its root-mean-square error in a change, were: density 1% low and 5% (45 cases); Young's modulus 18% low and 21% (29 cases); index 1% high and 3% (34 cases); dielectric constant κ 3% low and 37% (76 cases); Tauc gap 13% low and 23% (31 cases, and 1 with no value). Over amorphous materials of all sorts, they were 1% high and 2% for 50 bond lengths, and 1% high and 13% for 53 coordination numbers. No formation energy or thermal conductivity was compared.", "properties": {"density": {"bar": "met", "least_change_taken_as_resolved": "12%"}, "Young's modulus": {"bar": "missed, with an error in a change of 21% (23% among films), against a bar of 11% and 64% for predicting no change", "least_change_taken_as_resolved": "26%"}, "refractive index": {"bar": "missed, with an error in a change of 4.1% among films, against a bar of 3.5% and 19% for predicting no change", "least_change_taken_as_resolved": "7%"}, "dielectric constant κ": {"bar": "missed, with an error in a change of 37% (45% among films), against a bar of 15% and 90% for predicting no change", "least_change_taken_as_resolved": "57%"}, "Tauc gap": {"bar": "missed, with an error in a change of 23%, against a bar of 9% and 39% for predicting no change", "least_change_taken_as_resolved": "26%"}, "mean bond length": {"bar": "missed, with an error in a change of 2.7% among films, against a bar of 2% and 22% for predicting no change", "least_change_taken_as_resolved": "4%"}, "mean coordination number": {"bar": "missed, with an error in a change of 13% (15% among films), against a bar of 10% and 69% for predicting no change", "least_change_taken_as_resolved": "17%"}}}, "atoms_in_the_cell": {"Hf": 11, "La": 6, "O": 65, "Si": 7, "Ta": 8}, "density_g_per_cm3": 6.867, "youngs_modulus_gpa": 87.466, "mean_coordination": 5.719, "mean_bond_length_angstrom": 2.115, "formation_energy_ev_per_atom": -3.371, "static_dielectric_constant": 14.636, "refractive_index": 1.948, "tauc_gap_ev": 5.183, "bulk_modulus_gpa": 77.107, "shear_modulus_gpa": 33.36, "electronic_dielectric_constant": 3.685, "hse06_gap_between_levels_at_gamma_ev": 4.736, "failures": [], "structure_from_the_learned_potential": {"cubic_cell_side_angstrom": 11.024, "positions_angstrom": {"Hf": [[1.709, 2.259, 6.492], [8.583, 9.644, 1.792], [8.402, 1.754, 1.673], [4.44, 1.798, 5.013], [7.961, 4.424, 7.487], [2.459, 5.162, 4.511], [4.012, 4.117, 8.65], [5.311, 8.847, 8.779], [5.233, 1.036, 8.059], [9.693, 0.585, 4.314], [3.553, 6.955, 10.797]], "La": [[0.958, 9.221, 6.939], [0.633, 5.325, 8.242], [5.013, 4.232, 1.821], [10.033, 4.122, 4.617], [7.618, 6.506, 10.608], [7.041, 6.951, 3.476]], "O": [[9.785, 2.122, 0.317], [6.755, 10.298, 7.783], [4.271, 5.642, 7.136], [8.72, 2.287, 3.541], [5.492, 7.006, 9.663], [5.525, 9.36, 4.698], [7.843, 10.594, 4.016], [1.16, 4.154, 5.673], [2.192, 7.317, 7.938], [10.213, 7.685, 6.752], [10.571, 1.949, 5.615], [7.836, 4.194, 9.556], [1.759, 0.145, 2.419], [5.367, 4.092, 10.285], [6.587, 1.776, 9.397], [9.713, 0.218, 2.294], [1.735, 1.198, 10.495], [9.008, 0.284, 8.937], [6.915, 5.721, 1.631], [0.381, 2.692, 2.728], [2.34, 1.646, 4.58], [4.771, 5.746, 4.272], [6.84, 9.776, 10.135], [9.139, 8.408, 3.213], [10.574, 2.653, 8.577], [3.194, 2.445, 1.07], [4.547, 0.513, 3.511], [7.14, 0.135, 1.378], [5.757, 3.169, 4.328], [3.949, 2.115, 9.425], [8.962, 10.911, 6.198], [4.545, 9.303, 2.285], [0.713, 4.121, 10.549], [10.259, 6.803, 1.109], [3.02, 5.419, 9.676], [7.916, 6.446, 7.922], [4.443, 0.407, 0.322], [4.279, 10.516, 8.679], [10.251, 6.669, 9.548], [9.792, 4.741, 6.908], [2.983, 3.769, 3.12], [9.555, 9.156, 0.185], [3.988, 6.149, 1.415], [4.506, 8.227, 7.076], [0.785, 5.76, 3.548], [1.701, 7.683, 0.005], [8.362, 2.447, 7.058], [2.822, 9.642, 4.292], [5.954, 0.744, 6.013], [2.172, 3.462, 8.039], [0.842, 8.577, 2.819], [9.162, 5.971, 3.591], [0.384, 9.265, 9.079], [3.617, 3.654, 5.643], [7.707, 8.393, 6.092], [7.227, 5.111, 5.64], [0.32, 10.41, 4.571], [7.029, 2.915, 0.771], [4.442, 8.902, 10.712], [3.593, 1.386, 6.825], [2.642, 6.928, 5.489], [0.675, 0.651, 7.348], [6.893, 8.531, 1.457], [8.596, 8.715, 8.59], [5.735, 3.576, 7.406]], "Si": [[7.937, 10.127, 8.971], [8.697, 7.712, 7.272], [3.42, 7.043, 6.908], [6.72, 3.166, 10.203], [3.336, 1.471, 10.788], [4.325, 9.951, 3.741], [1.415, 9.953, 3.447]], "Ta": [[0.258, 2.44, 10.297], [10.574, 7.077, 2.855], [5.402, 4.571, 5.602], [9.759, 1.276, 7.404], [2.048, 2.086, 2.71], [10.996, 8.102, 10.439], [7.042, 10.165, 5.631], [5.555, 9.955, 0.814]]}}, "structure_relaxed_by_dft": {"cubic_cell_side_angstrom": 10.984, "positions_angstrom": {"Hf": [[1.677, 2.21, 6.47], [8.542, 9.634, 1.781], [8.335, 1.764, 1.671], [4.401, 1.775, 4.972], [7.873, 4.41, 7.47], [2.427, 5.198, 4.635], [3.94, 4.044, 8.603], [5.199, 8.772, 8.651], [5.25, 1.049, 7.985], [9.655, 0.59, 4.286], [3.475, 6.969, 10.583]], "La": [[1.077, 9.214, 6.898], [0.558, 5.202, 8.163], [4.917, 4.273, 1.808], [9.967, 4.102, 4.59], [7.544, 6.502, 10.623], [6.99, 6.989, 3.536]], "O": [[9.693, 2.148, 0.297], [6.756, 10.25, 7.705], [4.416, 5.594, 7.193], [8.659, 2.284, 3.553], [5.549, 6.972, 9.643], [5.568, 9.305, 4.54], [7.827, 10.566, 3.964], [1.114, 4.133, 5.718], [3.197, 7.845, 8.366], [10.289, 7.612, 6.727], [10.538, 1.932, 5.607], [7.742, 4.186, 9.525], [1.74, 0.175, 2.414], [5.269, 4.067, 10.231], [6.552, 1.754, 9.388], [9.68, 0.245, 2.268], [1.704, 1.138, 10.468], [8.957, 0.281, 8.916], [6.828, 5.718, 1.728], [0.308, 2.701, 2.741], [2.317, 1.647, 4.555], [4.577, 5.809, 4.391], [6.779, 9.666, 10.042], [9.123, 8.422, 3.223], [10.514, 2.662, 8.525], [3.144, 2.459, 1.064], [4.502, 0.505, 3.461], [7.115, 0.136, 1.313], [5.63, 3.204, 4.244], [3.919, 2.071, 9.387], [8.898, 10.888, 6.157], [4.466, 9.231, 2.207], [0.723, 4.068, 10.535], [10.17, 6.779, 1.112], [2.879, 5.439, 9.431], [7.927, 6.421, 7.849], [4.414, 0.406, 0.33], [4.269, 10.491, 8.558], [10.201, 6.576, 9.51], [9.705, 4.68, 6.874], [2.875, 3.821, 3.185], [9.503, 9.152, 0.145], [3.911, 6.115, 1.244], [5.018, 8.063, 6.739], [0.805, 5.842, 3.652], [1.64, 7.646, 0.04], [8.29, 2.438, 7.011], [2.825, 9.57, 4.274], [5.911, 0.716, 5.935], [2.097, 3.35, 8.06], [0.835, 8.569, 2.784], [9.12, 5.98, 3.616], [0.464, 9.093, 8.985], [3.553, 3.648, 5.709], [7.803, 8.352, 5.991], [7.167, 5.072, 5.597], [0.335, 10.372, 4.58], [6.943, 2.932, 0.798], [4.386, 8.873, 10.635], [3.556, 1.353, 6.776], [2.455, 6.858, 6.038], [0.646, 0.588, 7.329], [6.868, 8.498, 1.461], [8.642, 8.694, 8.508], [5.683, 3.446, 7.334]], "Si": [[7.901, 10.057, 8.915], [8.747, 7.673, 7.21], [3.751, 7.086, 7.012], [6.64, 3.151, 10.187], [3.298, 1.445, 10.755], [4.315, 9.893, 3.658], [1.415, 9.932, 3.43]], "Ta": [[0.238, 2.399, 10.256], [10.517, 7.081, 2.86], [5.347, 4.549, 5.6], [9.685, 1.268, 7.381], [2.0, 2.129, 2.698], [10.912, 8.03, 10.401], [7.023, 10.096, 5.591], [5.517, 9.886, 0.755]]}}, "run_times": ["melt and quench on the learned potential PET-MAD-S 1.6 (with VASP's single points, to correct its pressure), 6 runs (97 to 102 atoms): 10,014 to 11,877 s each on 4 vCPUs (AMD EPYC).", "r²SCAN+rVV10 relaxation in VASP, 6 runs (97 to 102 atoms): 591 to 5,777 s each on 16 vCPUs (AMD EPYC, Intel Xeon).", "r²SCAN response to a field in VASP, 4 runs (97 to 102 atoms): 2,281 to 3,308 s each on 16 vCPUs (AMD EPYC).", "r²SCAN+rVV10 force constants in VASP, 4 runs (97 to 102 atoms): 894 to 2,264 s each on 16 vCPUs (AMD EPYC, Intel Xeon).", "r²SCAN+rVV10 elastic constants in VASP, 5 runs (97 to 102 atoms): 1,307 to 1,765 s each on 16 vCPUs (AMD EPYC, Intel Xeon).", "HSE06 levels in VASP, 4 runs (97 to 102 atoms): 283 to 408 s each on 16 vCPUs (AMD EPYC, Intel Xeon).", "r²SCAN optical spectrum in VASP, 4 runs (97 to 102 atoms): 798 to 1,266 s each on 16 vCPUs (AMD EPYC, Intel Xeon).", "r²SCAN+rVV10 elastic constants in VASP, with no result: 1,466 s on 16 vCPUs (Intel Xeon)."]}